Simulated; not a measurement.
{"formula": "Ba8Zr3Sb4O24", "space_group": "I4/mmm", "property": "Mössbauer parameters", "of": {"nucleus": "121Sb"}, "method": {"name": "r²SCAN", "program": "dft", "known_error": "In our tests its isomer shifts missed 16 measured ones by 0.5 mm/s on average, and its quadrupole couplings missed 83 measured ones of various elements, three of them Sb's, by 10% in the median."}, "notes": ["The parameters are for atoms at rest. Velocities are for the γ ray of 37.13 keV. The coupling is eQVzz, for the ground level's tabulated quadrupole moment Q of −543 mb (Stone, IAEA, INDC(NDS)-0833, 2021). A site's number counts its element's sites in the structure's order.", "The isomer shift is against InSb, from the density at the nucleus by a straight line that is fitted to the measured shifts of 16 sites. In our tests that line put InSb itself at +0.47 mm/s, and not at zero. How well it ranks similar crystals hasn't been tested.", "Spin–orbit coupling is left out, which can move the gradients at and beside Sb. In our tests it moved some heavy elements' by next to nothing, and Bi's in Bi₂Se₃ by over half.", "The remaining notes are on the crystal's structure and ground state.", "The gap in r²SCAN is typically 20 to 30% too narrow, by our tests."], "values": {"sites": {"Sb1": {"isomer_shift_mm_per_s": 7.33, "quadrupole_coupling_mm_per_s": 12.53, "Vzz_1e21_V_per_m2": -28.6, "asymmetry": 0.1, "Vzz_axis": "at right angles to c (towards a neighbouring O)"}, "Sb2": {"isomer_shift_mm_per_s": 8.03, "quadrupole_coupling_mm_per_s": 6.85, "Vzz_1e21_V_per_m2": -15.6, "asymmetry": 0, "Vzz_axis": "along c (towards a neighbouring O)"}}, "mean_isomer_shift_mm_per_s": 7.68}, "structure": {"cell": {"a": 8.278, "c": 16.678}, "sites": [["Ba", "16m", 0.2332, 0.2332, 0.3819], ["Zr", "2a", 0, 0, 0], ["Zr", "4d", 0, 0.5, 0.25], ["Sb", "4c", 0, 0.5, 0], ["Sb", "4e", 0, 0, 0.2426], ["O", "4e", 0, 0, 0.1251], ["O", "4e", 0, 0, 0.3576], ["O", "8g", 0, 0.5, 0.1237], ["O", "8i", 0.2528, 0, 0], ["O", "8j", 0.2295, 0.5, 0], ["O", "16n", 0, 0.2458, 0.2438]], "relaxed_in": "r²SCAN", "starting_structure": "a calculated one from the Materials Project"}, "ground_state": {"method": "r²SCAN", "program": "dft", "energy_above_hull_meV_per_atom": 0, "magnetic_order": "none"}, "notes_on_the_results": {"notes": ["By Löwdin's projections, Sb1's valence shell holds 0.96 s and 1.81 p electrons, of which the p orbital along the axis of Vzz holds 0.61 electrons, and the two across it 0.60 each on average; Sb2's valence shell holds 0.96 s and 1.79 p electrons, of which the p orbital along the axis of Vzz holds 0.60 electrons, and the two across it 0.60 each on average. These counts move charge from anions to cations, so they compare only between sites with like neighbours, and to about 0.03 electron. In our tests an imbalance of under 0.2 electron followed the gradient poorly. In a few test crystals an s electron was worth about −19 mm/s of shift, and a p electron +1."]}, "run_times": {"this_property": ["r²SCAN single point with electric field gradients (39 atoms, 75 k-points): 12 s on 16 vCPUs (AMD EPYC).", "r²SCAN single point (39 atoms, 75 k-points): 18 s on 16 vCPUs (AMD EPYC).", "Together these used 8.0 vCPU-minutes."]}}